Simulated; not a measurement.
{"formula": "ZnO", "space_group": "P6_3/mmc", "property": "effective masses", "method": {"name": "r²SCAN without spin–orbit coupling or phonons, as the bare bands' conductivity masses, averaged over each edge's carriers at 300 K", "program": "The DFT code and BoltzTraP2 26.3.1"}, "notes": ["A carrier's mass is the harmonic mean over directions.", "The distance to the next band is the least at one k-point, among the states within 0.1 eV of the edge.", "The remaining notes are on the crystal's structure and ground state.", "The gap of an oxide of Zn, Cd, In or tetravalent Sn in r²SCAN is often half the real one."], "caution": "Some of these results are doubtful; see the notes after them.", "structure": {"cell": {"a": 3.417, "c": 4.477}, "sites": [["Zn", "2c", "1/3", "2/3", 0.25], ["O", "2d", "1/3", "2/3", 0.75]], "relaxed_in": "r²SCAN", "starting_structure": "a calculated one from the Open Quantum Materials Database"}, "values": {"electron_mass_mₑ": 0.22, "electron_masses_by_direction_mₑ": {"in the ab plane": 0.21, "along c": 0.25}, "electron_density_of_states_mass_mₑ": 0.22, "effective_density_of_conduction_states_at_300_K_per_cm3": 2.5e+18, "conduction_bottom_at": "Γ", "distance_to_the_next_conduction_band_eV": 4.09, "hole_mass_mₑ": 1.1, "hole_masses_by_direction_mₑ": {"in the ab plane": 2.9, "along c": 0.51}, "hole_density_of_states_mass_mₑ": 6.2, "effective_density_of_valence_states_at_300_K_per_cm3": 3.8e+20, "valence_top_at": "H", "distance_to_the_next_valence_band_eV": 0.0}, "measured": ["Measured on ZnO (wurtzite, P63mc): electron mass 0.24 m_e.", "Measured on ZnO (P63mc): electron mass 0.28 m_e (single crystal, in the basal plane, bare mass, magnetic field parallel to c, cyclotron resonance).", "Measured on ZnO (wurtzite, P63mc): electron mass 0.28 m_e (along c, 300 K).", "Measured on ZnO (P63mc): electron mass 0.27 m_e (mean value).", "Measured on ZnO (P63mc): electron mass 0.28 m_e (density-of-states).", "Measured on ZnO (wurtzite, P63mc): hole mass 0.59 m_e (single value).", "Measured on ZnO (wurtzite, P63mc): hole mass 0.59 m_e (in the basal plane, A valence band).", "Measured on ZnO (wurtzite, P63mc): hole mass 0.59 m_e (along c, A valence band).", "Measured on ZnO (P63mc): hole mass 0.59 m_e (overall value).", "Measured on ZnO (wurtzite, P63mc): hole mass 0.59 m_e (in the basal plane, B valence band).", "Measured on ZnO (wurtzite, P63mc): hole mass 0.59 m_e (along c, B valence band)."], "ground_state": {"method": "r²SCAN", "program": "dft", "energy_above_hull_meV_per_atom": 59, "magnetic_order": "none"}, "notes_on_the_results": {"notes": ["Two bands meet at the valence top, to within 5 meV.", "The gap of these bands, 1.49 eV, is well under HSE06's with spin–orbit coupling, 2.72, so a light band's mass is probably too light.", "A check of the slopes at some points suggests that the interpolation makes the holes about 7% too light.", "The remaining notes are on the crystal's structure and ground state.", "The crystal lies 59 meV per atom above another structure of this formula, a measured one (COD 2300450) in space group P6_3mc."], "on_the_method": {"known_error": "These bands' gap is far from HSE06's, which our tests don't cover, and a light band's mass can then be off by a factor of two or more."}}, "run_times": {"this_property": ["r²SCAN single point with band energies, 5 runs (4 atoms, 245 k-points): from 5 s (bands at 95 k-points) to 9 s (bands at 320 k-points) on 4 vCPUs (Intel Xeon), summing to 37 s.", "BoltzTraP2, band interpolation and Boltzmann transport (4 atoms, 5 bands, 588 irreducible k-points): 21 s on 4 vCPUs (AMD EPYC).", "Together these used 3.9 vCPU-minutes."]}}